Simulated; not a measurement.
{"formula": "LaMnIrSi2", "space_group": "I-4m2", "property": "surface energy and work function", "of": {"face": "(1 0 1)", "terminations": ["Mn, with Si at 0.48 Å beneath it as cut", "La, with Ir at 0.95 Å beneath it as cut"]}, "method": {"name": "r²SCAN on a slab", "program": "dft", "known_error": "In our r²SCAN tests on four faces of Fe and Ni, work functions were 0.25 to 1.0 eV too low, and Fe's mean surface energy matched measurement; other magnets' are untested."}, "notes": ["The slab was started in the crystal's magnetic order, and no other was tried at the face.", "The surface stress is rough: in our test on one face of a metal, it went from 0.8 to 1.9 N/m with the mesh and the thickness.", "The moments are sizes, for each element's outermost atoms, however deep those lie. Each is within a sphere whose radius is about 0.4 of its atom's shortest bond, so a change in that bond at the face changes the value by that alone.", "The cut breaks 17.2 La–Si (3.17 Å), 12.9 La–Mn (3.34 to 3.35 Å), 8.6 Mn–Ir (2.89 Å), 4.3 Ir–Si (2.45 Å), 4.3 La–Ir (3.34 Å) and 4.3 Mn–Si (2.45 Å) bonds per nm², for the two new faces together.", "The slab's two sides differ, so its energy and stress are their means, and any pair of numbers is in the order of the terminations.", "The slab is bare and stoichiometric. A learned potential (PET-OMat) chose its cut and starting positions, from which r²SCAN relaxed it, with its middle held. A reconstruction may have been missed, and no other thickness was tried.", "The values leave out spin–orbit coupling.", "The remaining notes are on the crystal's structure and ground state.", "r²SCAN can give a metal moments that are too large, or that the real one lacks, and can choose the wrong order."], "structure": {"cell": {"a": 4.09, "c": 10.578}, "sites": [["La", "2a", 0, 0, 0], ["Mn", "2c", 0, 0.5, 0.25], ["Ir", "2d", 0, 0.5, 0.75], ["Si", "4e", 0, 0, 0.3779]], "relaxed_in": "r²SCAN", "starting_structure": "a calculated one from the Open Quantum Materials Database", "slab": {"atoms": 20, "thickness_A": 15.2, "surface_cell": {"a": 4.09, "b": 6.03, "gamma": 109.9}}}, "values": {"mean_surface_energy_J_per_m2": 1.61, "work_function_eV": [4.21, 2.08], "mean_tensile_surface_stress_averaged_over_directions_N_per_m": 1.0, "outer_atoms_move_out_from_slab_middle_A": [{"Mn": -0.19}, {"La": -0.11}], "moment_within_spheres_of_topmost_atoms_μB": [{"Mn": 3.75}, {"Mn": 3.35}], "their_moment_within_spheres_in_the_crystal_μB": [{"Mn": 3.31}, {"Mn": 3.31}]}, "ground_state": {"method": "r²SCAN", "program": "dft", "energy_above_hull_meV_per_atom": 0, "magnetic_order": "antiferromagnetic"}, "run_times": {"this_property": ["The learned potential PET-OMat, first guess at the structure, which DFT may not use (10 atoms): 7 s on 4 vCPUs (AMD EPYC).", "The learned potential PET-OMat, screening and relaxations of candidate slabs, 4 runs: from 35 s (at most 96 atoms, 1 face) to 2.9 min (at most 96 atoms, 12 faces) on 16 vCPUs (AMD EPYC), summing to 5.3 min.", "r²SCAN relaxation in a fixed cell, 5 runs (spin-polarised, cell with vacuum): from 50 s (20 atoms, 45 k-points, 4 steps) to 5.6 min (40 atoms, 25 k-points, 7 steps) on 16 vCPUs (Intel Xeon), summing to 13 min.", "r²SCAN single point, 10 runs (spin-polarised): from 25 s (20 atoms, 98 k-points, cell with vacuum) to 5.0 min (20 atoms, 637 k-points) on 16 vCPUs, summing to 29 min.", "Together these used 13 vCPU-hours.", "These runs were for 5 cuts of its faces together."]}}